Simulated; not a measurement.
{"reaction": "RuCp2 + NH3 → RuCp(NH2) + CpH", "what": "Exchange of Cp in bis(cyclopentadienyl)ruthenium with NH3, in the gas", "ligands": {"Cp": "cyclopentadienyl", "NH2": "amido"}, "about": "Each species is calculated as one uncharged molecule in vacuum, in its lowest form found, whatever its form in a real solid, liquid or vapour. Molecules are chosen to fill series, and some have never been made.", "series": ["Exchange of Cp in MCp2 with NH3, in the gas", "Exchange of X in RuX2 with NH3, in the gas", "Exchange of Cp in RuCp2 with a co-reactant, in the gas"], "method": {"program": "The DFT code, in Gaussian basis sets, with all electrons and scalar relativity (X2C).", "structures": "Shapes, conformers and spins were searched with the learned potential OrbMol-v2. The lowest few of each spin were then relaxed in PBE0-D3(BJ), which also gave the harmonic vibrations. That used x2c-TZVPPall on C and H, and the energies' basis on other atoms.", "energies": "Single points on those structures, each with a search for lower electronic states, in x2c-TZVPPall (quadruple zeta from K on) with added diffuse functions, and with no counterpoise correction. Open shells are unrestricted, and so is a singlet where that lowers it. Each species has the spin that is lowest in ωB97M-V, which is the main method. ωB97M(2) is a double hybrid. Its second-order term can fail badly for a partly filled d shell, above all in the first row.", "CCSD(T)": "On restricted Hartree–Fock orbitals, in x2c-TZVPPall, plus MP2's change on going to x2c-QZVPPall with added diffuse functions. Hf to Hg instead have cc-pwCVTZ-PP and cc-pwCVQZ-PP, with core potentials. The valence is correlated, with any shells just under it, and the rest is frozen. It isn't extrapolated to a complete basis.", "thermal_terms": "An ideal gas at 1 bar, of rigid rotors with PBE0-D3(BJ)'s unscaled harmonic vibrations. The entropy of modes under about 100 cm⁻¹ is damped by Grimme's formula. Only one conformer counts, so entropies and free energies of floppy molecules are rough. All the methods share these terms, and the spin–orbit shift.", "charges_and_bond_orders": "Intrinsic charges and spin populations come from the DFT code's own form of intrinsic atomic orbitals, and bond orders are Wiberg–Mayer indices in similar orbitals.", "spin_orbit_coupling": "Its shift is that of self-consistent two-component PBE0, in a triple-zeta basis with spin–orbit core potentials on heavy atoms. A light degenerate radical has its first-order lowering instead, and a free F, Cl or Br atom has its hydride's shift plus that lowering (an atom's from the DFT code's built-in PBE atom)."}, "check_against_measurements": "This reaction counts as unchecked, as the check had too few cases like it. On 30 measured exchange enthalpies (nearly all the mean, per ligand, of replacing all of a centre's halides, methyls or hydrides with HF or water), ωB97M-V is off by a mean of 5 kJ/mol (11%), and passes the marks that were set beforehand.", "check_of_the_search": "Of 139 random reactions that were searched again, with 2.5 times the effort and other random starts, 0 of 263 species and 2 of 32 saddles came out over 4 kJ/mol lower. The largest fall in a barrier was 41 kJ/mol (13%). The reaction enthalpies moved by a mean of 0.1 kJ/mol (0.04%). That leaves out 1 whose repeat hadn't ended.", "products_less_reactants": {"enthalpy_at_298_K_kJ_per_mol": {"ωB97M-V": 300.1, "PBE0-D3(BJ)": 298.2, "r²SCAN-D4": 289.0, "ωB97M(2)": 325.3, "CCSD(T)": 308.6}, "agreement": "The 5 values agree on its sign. They span 36 kJ/mol, or 12% of ωB97M-V's.", "its_parts_kJ_per_mol": {"ωB97M-V electronic energy": 306.4, "spin–orbit shift": -0.4, "PBE0-D3(BJ) zero-point energy": -4.8, "heating to 298 K": -1.1}, "PBE0-D3(BJ)_entropy_at_298_K_J_per_mol_K": 67, "ωB97M-V_Gibbs_energy_at_1_bar_kJ_per_mol": {"298 K": 280, "500 K": 266, "700 K": 253}, "D3(BJ)_dispersion's_part_of_PBE0's_value_kJ_per_mol": 11.0}, "barrier": {"path": "One step, in the reactant's spin, in which one molecule of the co-reactant binds to the centre, and passes a hydrogen to the leaving ligand's donor atom. No other mechanism was searched, and one may be faster. Any complex of the two reactants isn't calculated here. Where a Lewis acid meets a base such as NH3 or H2O, the barrier from their complex can be higher by 100 kJ/mol or more.", "search": "It's the lowest found in 24 tries with the learned potential OrbMol-v2, refined in PBE0-D3(BJ). Only the potential's own saddle, which lies close by, was followed downhill to both sides.", "check_against_measurements": "This kind of step is unchecked, as the check had no such case. A check on 9 measured activation energies (of β-hydride elimination from alkyls of B, Al and Ga, and of the decay of SiH4, Si2H6 and GeH4) missed its marks, as only 5 gave a saddle in PBE0. With ωB97M-V added for such saddles, 9 of the same cases give one, and ωB97M-V is off by a mean of 10 kJ/mol (6.3%), and most on Si2H6, whose saddle lies under its products. Its changes between like molecules are 83% off, and too few are clear for a verdict.", "notes": ["In enthalpy the saddle lies below the separate products, so parting those takes more than this barrier."], "from_the_separate_reactants_to_the_saddle_without_tunnelling": {"enthalpy_at_298_K_kJ_per_mol": {"ωB97M-V": 244.1, "PBE0-D3(BJ)": 219.0, "r²SCAN-D4": 195.1, "ωB97M(2)": 241.5, "CCSD(T)": 235.1}, "agreement": "The 5 values agree on its sign. They span 49 kJ/mol, or 20% of ωB97M-V's.", "its_parts_kJ_per_mol": {"ωB97M-V electronic energy": 254.7, "spin–orbit shift": -0.3, "PBE0-D3(BJ) zero-point energy": -6.2, "heating to 298 K": -4.1}, "PBE0-D3(BJ)_entropy_at_298_K_J_per_mol_K": -126, "ωB97M-V_Gibbs_energy_at_1_bar_kJ_per_mol": {"298 K": 282, "500 K": 308, "700 K": 334}, "D3(BJ)_dispersion's_part_of_PBE0's_value_kJ_per_mol": -13.9}, "saddle_in_PBE0-D3(BJ)": {"imaginary_wavenumber_cm⁻¹": 932, "breaking": [{"bond": "N–H", "length_Å": 1.476, "order": 0.31}, {"bond": "Ru–C", "length_Å": 2.962, "order": 0.04}], "forming": [{"bond": "C–H", "length_Å": 1.25, "order": 0.56}, {"bond": "Ru–N", "length_Å": 2.067, "order": 0.58}], "moving_hydrogen's_intrinsic_charge_e": 0.23, "centre's_intrinsic_charge_e": 0.69, "atoms_Å": "Ru 0.000 0.000 0.000; C -0.613 0.299 -1.990; C 0.594 1.049 -1.805; C 0.363 2.011 -0.798; C -0.994 1.910 -0.374; C -1.595 0.849 -1.103; H -0.775 -0.490 -2.707; H 1.531 0.881 -2.313; H 1.096 2.700 -0.406; H -1.469 2.518 0.379; H -2.616 0.510 -1.013; C 0.382 -2.120 2.034; C -0.871 -1.622 1.404; C -1.099 -0.286 1.803; C 0.082 0.132 2.517; C 0.895 -0.961 2.721; H 0.415 -3.101 2.502; H -1.629 -2.271 0.988; H -2.038 0.249 1.785; H 0.259 1.129 2.895; H 1.846 -0.931 3.238; N 1.370 -1.523 -0.268; H 1.163 -2.137 1.059; H 1.015 -2.253 -0.876; H 2.265 -1.240 -0.653"}}, "rates": {"method": "Transition-state theory for this one path, with no tunnelling or recrossing, for a free precursor molecule in 100 Pa of the co-reactant. It's capped where the step or its reverse would outrun the collisions of hard spheres 5 Å across. Where the two bind by over about 90 kJ/mol, most of the precursor can be held as their complex, and reacts more slowly than this. It's the forward rate alone, in the high-pressure limit, so a small molecule at a reactor's pressure can be far slower, and a surface far faster. The rates aren't checked against measurements, and an error of 10 kJ/mol changes one 8-fold at 300 °C. The methods share their entropies, whose error can be tenfold too, and isn't in the spread.", "200 °C": {"log10_of_the_rate_per_s": {"ωB97M-V": -23.6, "PBE0-D3(BJ)": -22.7, "r²SCAN-D4": -21.7, "ωB97M(2)": -25.7, "CCSD(T)": -23.8}, "spread_across_methods_in_powers_of_ten": 4.0, "in_ωB97M-V": {"set_by": "the saddle", "ΔH_kJ_per_mol": 245, "log10_of_the_prefactor_of_exp(−ΔH/RT)_per_s": 3.4}}, "300 °C": {"log10_of_the_rate_per_s": {"ωB97M-V": -18.9, "PBE0-D3(BJ)": -17.0, "r²SCAN-D4": -16.1, "ωB97M(2)": -19.4, "CCSD(T)": -18.0}, "spread_across_methods_in_powers_of_ten": 3.3, "in_ωB97M-V": {"set_by": "the saddle", "ΔH_kJ_per_mol": 245, "log10_of_the_prefactor_of_exp(−ΔH/RT)_per_s": 3.5}}, "400 °C": {"log10_of_the_rate_per_s": {"ωB97M-V": -15.5, "PBE0-D3(BJ)": -13.6, "r²SCAN-D4": -12.3, "ωB97M(2)": -15.3, "CCSD(T)": -14.8}, "spread_across_methods_in_powers_of_ten": 3.3, "in_ωB97M-V": {"set_by": "the saddle", "ΔH_kJ_per_mol": 246, "log10_of_the_prefactor_of_exp(−ΔH/RT)_per_s": 3.6}}}, "species": [{"species": "RuCp2", "name": "bis(cyclopentadienyl)ruthenium", "formula": "C10H10Ru", "spin": "singlet", "spins_tried": ["singlet", "triplet", "quintet"], "starts_relaxed": {"by the learned potential": 46, "by DFT, until clearly higher": 3}, "in_PBE0-D3(BJ)": {"bonds_to_the_centre": [{"ligand": "Cp", "count": 2, "binds": "by 5 of its 5 possible donor atoms", "distances_Å": {"Ru–C": [2.17, 2.17, 2.17, 2.17, 2.17]}, "sum_of_those_bonds'_orders": 1.74, "ligand's_intrinsic_charge_e": -0.29}], "angles_degrees": {"Cp–Ru–Cp": [180]}, "centre's_charge_e": {"intrinsic": 0.59, "Bader": 0.62}, "dipole_moment_D": 0.0, "highest_filled_level_eV": -6.02, "orbital_gap_eV": 5.87, "zero_point_energy_kJ_per_mol": 446.1, "entropy_at_298_K_J_per_mol_K": 363, "strongest_harmonic_infrared_bands_[cm⁻¹,km/mol]": [[469, 48], [829, 74], [1029, 34], [1144, 29], [3261, 26]], "atoms_Å": "Ru 0.000 0.000 0.000; C -0.090 -0.221 -2.157; C 1.058 0.549 -1.814; C 0.614 1.731 -1.156; C -0.808 1.692 -1.092; C -1.243 0.486 -1.711; H -0.087 -1.169 -2.671; H 2.083 0.285 -2.022; H 1.245 2.520 -0.778; H -1.443 2.448 -0.658; H -2.267 0.168 -1.828; C 0.098 -1.916 1.015; C -1.055 -1.209 1.461; C -0.620 -0.003 2.080; C 0.802 0.036 2.016; C 1.245 -1.146 1.358; H 0.101 -2.870 0.512; H -2.078 -1.534 1.355; H -1.256 0.746 2.525; H 1.432 0.820 2.405; H 2.271 -1.415 1.161"}}, {"species": "NH3", "name": "ammonia", "formula": "H3N", "smiles": "N", "spin": "singlet"}, {"species": "RuCp(NH2)", "name": "amido(cyclopentadienyl)ruthenium", "formula": "C5H7NRu", "spin": "singlet", "spins_tried": ["singlet", "triplet", "quintet"], "starts_relaxed": {"by the learned potential": 46, "by DFT, until clearly higher": 3}, "in_PBE0-D3(BJ)": {"bonds_to_the_centre": [{"ligand": "Cp", "count": 1, "binds": "by 5 of its 5 possible donor atoms", "distances_Å": {"Ru–C": [2.072, 2.074, 2.141, 2.146, 2.194]}, "sum_of_those_bonds'_orders": 2.31, "ligand's_intrinsic_charge_e": -0.22}, {"ligand": "NH2", "count": 1, "distances_Å": {"Ru–N": 1.901}, "bond_order": 0.91, "relaxed_force_constant_N_per_m": 324, "ligand's_intrinsic_charge_e": -0.36}], "angles_degrees": {"Cp–Ru–N": [149]}, "centre's_charge_e": {"intrinsic": 0.58, "Bader": 0.71}, "dipole_moment_D": 0.35, "highest_filled_level_eV": -5.62, "orbital_gap_eV": 4.31, "zero_point_energy_kJ_per_mol": 288.1, "entropy_at_298_K_J_per_mol_K": 349, "strongest_harmonic_infrared_bands_[cm⁻¹,km/mol]": [[360, 76], [458, 43], [602, 66], [701, 32], [846, 41]], "atoms_Å": "Ru 0.000 0.000 0.000; C 1.860 -0.610 0.878; C 2.139 -0.192 -0.446; C 1.360 -0.967 -1.341; C 0.595 -1.902 -0.568; C 0.906 -1.678 0.815; H 2.287 -0.194 1.777; H 2.783 0.628 -0.723; H 1.344 -0.869 -2.415; H -0.073 -2.653 -0.960; H 0.514 -2.229 1.656; N -1.856 0.231 0.344; H -2.605 -0.402 0.585; H -2.231 1.174 0.294"}}, {"species": "CpH", "name": "cyclopentadiene", "formula": "C5H6", "smiles": "C1=CCC=C1", "spin": "singlet"}], "run_times": ["search over shapes, conformers and spins, with the learned potential OrbMol-v2, 4 runs (4 to 21 atoms): 11 to 157 s each on 4 vCPUs (AMD EPYC, Intel Xeon).", "PBE0-D3(BJ) relaxations and vibrations, in the DFT code, 2 runs (14 to 21 atoms): 274 to 470 s each on 8 vCPUs (AMD EPYC).", "single points in four functionals, with PBE0's charges and bond orders, in the DFT code, 2 runs (14 to 21 atoms): 377 to 503 s each on 8 vCPUs (AMD EPYC).", "PBE0-D3(BJ) relaxations and vibrations, in the DFT code, 2 runs (4 to 11 atoms): 7 to 23 s each on 4 vCPUs (AMD EPYC).", "single points in four functionals, with PBE0's charges and bond orders, in the DFT code, 2 runs (4 to 11 atoms): 15 to 40 s each on 4 vCPUs (AMD EPYC).", "PBE0 single points without and with spin–orbit coupling, in the DFT code, 2 runs (21 to 25 atoms): 17 to 34 s each on 8 vCPUs (AMD EPYC).", "CCSD(T) in a triple-zeta basis, and MP2 in a quadruple-zeta one, in the DFT code (21 atoms): 28 s on one H100.", "PBE0 single points without and with spin–orbit coupling, in the DFT code, 3 runs (4 to 14 atoms): 3 to 23 s each on 4 vCPUs (AMD EPYC).", "CCSD(T) in a triple-zeta basis, and MP2 in a quadruple-zeta one, in the DFT code (4 atoms): 3 s on 4 vCPUs (AMD EPYC).", "CCSD(T) in a triple-zeta basis, and MP2 in a quadruple-zeta one, in the DFT code (14 atoms): 212 s on 16 vCPUs (AMD EPYC).", "CCSD(T) in a triple-zeta basis, and MP2 in a quadruple-zeta one, in the DFT code (11 atoms): 24 s on 8 vCPUs (AMD EPYC).", "search for the saddle point, with the learned potential OrbMol-v2 (25 atoms): 331 s on 4 vCPUs (Intel Xeon).", "PBE0-D3(BJ) saddle search and vibrations, in the DFT code (25 atoms): 218 s on 16 vCPUs (AMD EPYC).", "single points in four functionals, with PBE0's charges and bond orders, in the DFT code (25 atoms): 439 s on 16 vCPUs (AMD EPYC).", "CCSD(T) in a triple-zeta basis, and MP2 in a quadruple-zeta one, in the DFT code (25 atoms): 46 s on one H200."]}